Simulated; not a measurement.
{"formula": "Ba3Mn3N5", "space_group": "P-1", "property": "electric field gradients and quadrupole couplings", "method": {"name": "r²SCAN", "program": "dft", "known_error": "In our tests on 74 crystals, none a known magnet or with a U, 83 quadrupole couplings lay typically 10% from the measured ones, but small ones can be far off, and in four salts with nearly degenerate d orbitals Fe's Mössbauer splittings were mostly 1.6 to 3 times too large."}, "notes": ["The gradients are for atoms at rest. Vzz is the tensor's principal value of largest size. A coupling is the size of eQVzz/h, for the isotope's tabulated quadrupole moment Q (Stone, IAEA, INDC(NDS)-0833, 2021). A site's number counts its element's sites in the structure's order.", "The gradients are those of the magnetic state, whose order, uneven filling of the orbitals or slight distortion can give a site a gradient or an asymmetry that the structure's symmetry forbids. Where it makes a site's atoms differ, the largest is given. An NQR line leaves out the hyperfine field of that order, which would split it.", "The remaining notes are on the crystal's structure and ground state.", "r²SCAN can choose the wrong magnetic order, or give one to a crystal that really has none."], "caution": "Some of these results are doubtful; see the notes after them.", "structure": {"cell": {"a": 5.923, "b": 8.029, "c": 8.866, "alpha": 103.99, "beta": 105.7, "gamma": 102.61}, "sites": [["Ba", "2i", 0.1714, 0.3678, 0.3833], ["Ba", "2i", 0.2041, 0.2246, 0.733], ["Ba", "2i", 0.2548, 0.9189, 0.1104], ["Mn", "2i", 0.2024, 0.4885, 0.0905], ["Mn", "2i", 0.4001, 0.8392, 0.4876], ["Mn", "2i", 0.415, 0.6758, 0.8258], ["N", "2i", 0.1752, 0.5759, 0.8959], ["N", "2i", 0.2604, 0.2447, 0.0562], ["N", "2i", 0.2751, 0.0213, 0.4424], ["N", "2i", 0.3477, 0.6689, 0.3079], ["N", "2i", 0.3338, 0.7467, 0.6486]], "relaxed_in": "r²SCAN", "starting_structure": "a calculated one from the Alexandria database"}, "values": {"sites": {"Ba1": {"Vzz_1e21_V_per_m2": 8.14, "asymmetry": 0.19, "isotope": "137Ba", "quadrupole_coupling_size_MHz": 46.4, "highest_NQR_line_MHz": 23.4}, "Ba2": {"Vzz_1e21_V_per_m2": 19.4, "asymmetry": 0.57, "isotope": "137Ba", "quadrupole_coupling_size_MHz": 111, "highest_NQR_line_MHz": 58.4}, "Ba3": {"Vzz_1e21_V_per_m2": -19.9, "asymmetry": 0.83, "isotope": "137Ba", "quadrupole_coupling_size_MHz": 114, "highest_NQR_line_MHz": 63.0}, "Mn1": {"Vzz_1e21_V_per_m2": 7.34, "asymmetry": 0.22, "Vzz_axis": "at 77° to its shortest bond (to N)", "isotope": "55Mn", "quadrupole_coupling_size_MHz": 58.5, "highest_NQR_line_MHz": 17.4}, "Mn2": {"Vzz_1e21_V_per_m2": -3.2, "asymmetry": 0.14, "Vzz_axis": "at 54° to its shortest bond (to N)", "isotope": "55Mn", "quadrupole_coupling_size_MHz": 25.5, "highest_NQR_line_MHz": 7.62}, "Mn3": {"Vzz_1e21_V_per_m2": 3.61, "asymmetry": 0.6, "Vzz_axis": "at 18° to its shortest bond (to N)", "isotope": "55Mn", "quadrupole_coupling_size_MHz": 28.8, "highest_NQR_line_MHz": 8.13}, "N1": {"Vzz_1e21_V_per_m2": 1.76, "asymmetry": 0.96, "isotope": "14N", "quadrupole_coupling_size_MHz": 0.872, "highest_NQR_line_MHz": 0.863}, "N2": {"Vzz_1e21_V_per_m2": 1.33, "asymmetry": 0.01, "isotope": "14N", "quadrupole_coupling_size_MHz": 0.655, "highest_NQR_line_MHz": 0.493}, "N3": {"Vzz_1e21_V_per_m2": 2.12, "asymmetry": 0.82, "isotope": "14N", "quadrupole_coupling_size_MHz": 1.05, "highest_NQR_line_MHz": 1.0}, "N4": {"Vzz_1e21_V_per_m2": 1.62, "asymmetry": 0.64, "isotope": "14N", "quadrupole_coupling_size_MHz": 0.799, "highest_NQR_line_MHz": 0.726}, "N5": {"Vzz_1e21_V_per_m2": 1.24, "asymmetry": 0.92, "isotope": "14N", "quadrupole_coupling_size_MHz": 0.614, "highest_NQR_line_MHz": 0.601}}}, "ground_state": {"method": "r²SCAN", "program": "dft", "energy_above_hull_meV_per_atom": 62, "magnetic_order": "antiferromagnetic"}, "notes_on_the_results": {"notes": ["By Löwdin's projections, Mn1's d orbitals hold 5.44 electrons, and dxy + dx²−y² − (dxz + dyz)/2 − dz² is +0.03, with z along the axis of Vzz; Mn2's d orbitals hold 5.47 electrons, and dxy + dx²−y² − (dxz + dyz)/2 − dz² is −0.05, with z along the axis of Vzz; Mn3's d orbitals hold 5.57 electrons, and dxy + dx²−y² − (dxz + dyz)/2 − dz² is +0.38, with z along the axis of Vzz. These counts move charge from anions to cations, so they compare only between sites with like neighbours, and to about 0.03 electron. A positive imbalance makes Vzz more positive, but uneven p orbitals, which aren't counted, often outweigh it.", "Where the asymmetry is near 1, Vzz's sign and axis say little.", "The remaining notes are on the crystal's structure and ground state.", "Calculated moments can open a gap as narrow as this crystal's in one that is really a metal, as r²SCAN's do in TaSe₂, though a real gap may also be wider."]}, "run_times": {"this_property": ["r²SCAN single point with electric field gradients (44 atoms, 60 k-points, spin-polarised): 2.8 min on 16 vCPUs (AMD EPYC).", "r²SCAN single point (44 atoms, 60 k-points, spin-polarised): 3.6 min on 16 vCPUs (AMD EPYC).", "Together these used 1.7 vCPU-hours."]}}